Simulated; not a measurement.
{"formula": "PbThI6", "space_group": "P-31c", "property": "refractive index and optical absorption", "method": {"name": "r²SCAN+rVV10 by independent particles, moved to HSE06's gap, without excitons, local fields, phonons or spin–orbit coupling", "program": "dft", "known_error": "In our tests on 54 crystals with direct gaps over 1.2 eV, it missed the refractive index measured below the gap by 3% on average, while Abbe numbers were about a quarter too high, and absorption near the edge was often only half the measured."}, "notes": ["If p, d or f levels of Pb and I form a band edge, spin–orbit coupling mixes them, which can brighten a weak or forbidden transition, though not one that parity forbids.", "The onsets share the error of HSE06's gap. In our tests on ten halides of Tl or Pb, HSE06 without spin–orbit coupling missed the measured gap by 0.3 eV on average, either way.", "In our tests on five halides of Tl or Pb, HSE06's gap with the coupling was 0.4 to 1.0 eV narrower than the measured one.", "The remaining notes are on the crystal's structure and ground state.", "A real form can lie above another if it is made at high pressure or temperature. DFT can also misrank two forms, as r²SCAN puts rutile above anatase, and hcp Co above bcc.", "Without spin–orbit coupling, the gap in r²SCAN+rVV10 of a halide of Tl or Pb is typically about 10% too narrow.", "With spin–orbit coupling a gap in r²SCAN+rVV10 is usually too narrow, so it needn't be nearer the real one than the gap without."], "caution": "Some of these results are doubtful; see the notes after them.", "structure": {"cell": {"a": 7.624, "c": 14.1}, "sites": [["Pb", "2b", 0, 0, 0], ["Th", "2c", "1/3", "2/3", 0.25], ["I", "12i", -0.0087, 0.3456, 0.1267]], "relaxed_in": "r²SCAN+rVV10", "starting_structure": "a calculated one from the Materials Project"}, "values": {"refractive_index_at_long_wavelengths": 2.31, "electronic_permittivity": 5.34, "refractive_index_at_589_nm": 2.5, "refractive_index_at_589_nm_by_polarisation": {"across c": 2.49, "along c": 2.52}, "birefringence_at_long_wavelengths": 0.01, "birefringence_at_589_nm": 0.027, "abbe_number": 8.3, "onset_of_direct_absorption_at_1_per_μm_eV": 3.24, "onset_above_band_gap_eV": 0.31, "onset_of_direct_absorption_at_10_per_μm_eV": 3.29, "direct_absorption_at_589_nm_per_μm": 0, "efficiency_of_an_ideal_solar_cell_0.5_μm_thick_by_direct_absorption_percent": 2.4}, "ground_state": {"method": "r²SCAN+rVV10", "program": "dft", "energy_above_hull_meV_per_atom": 49, "magnetic_order": "none"}, "notes_on_the_results": {"notes": ["Every transition is moved up by 0.35 eV, which makes the least direct gap 3.21 eV, as in HSE06. The band gap in HSE06 is 2.94 eV, and without phonons nothing is absorbed between the two.", "The transition across r²SCAN+rVV10's least direct gap, at M, is weak: its Kane energy 2|p|²/m is 0.03 eV, as a mean over polarisations (0.04 across c and 0.00 along c). The first transition at that point whose mean Kane energy is 1 eV or more lies 0.07 eV higher. But absorption is strong just above that gap, so the transition across the least direct gap doesn't describe the edge.", "Up to 10 eV, the mean ε₂, smoothed by 0.1 eV, has peaks of 8.4 at 4.0 eV and 4.6 at 7.7 eV.", "Sunlight (AM1.5G) offers 2.2 mA/cm² above the band gap of 2.94 eV, of which a film 500 nm thick on a mirror, with no reflection at its front, absorbs 1.0 by direct transitions. With only the radiative loss of a perfect absorber with that gap, a film's efficiency would be 2.4%.", "Spin–orbit coupling, which is left out, narrows the least direct gap by 0.69 eV, and may move the onsets by as much. The Abbe number would be lower, with the edge so near to blue light. A solar cell's efficiency could be far from this one.", "The remaining notes are on the crystal's structure and ground state.", "The crystal lies 49 meV per atom above another structure of this formula, one from our own calculations in space group P2_1/m."]}, "run_times": {"this_property": ["HSE06 single point with band energies (16 atoms, 18 k-points, bands at 4 k-points): 41 s on 32 vCPUs (AMD EPYC).", "r²SCAN+rVV10 single point with independent-particle optics (16 atoms, 32 k-points, 269 bands, k·p interpolation between the k-points): 2.8 min on 4 vCPUs (AMD EPYC).", "r²SCAN+rVV10 single point with independent-particle optics (16 atoms, 32 k-points, 1 k-point for the optics, 68 empty bands): 65 s on 4 vCPUs (AMD EPYC).", "Together these used 37 vCPU-minutes."]}}